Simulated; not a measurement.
{"formula": "Cr2Ru2N", "space_group": "R-3m", "property": "altermagnetism and spin splitting", "method": {"name": "r²SCAN", "program": "dft", "known_error": "Its classing of a given order agreed with a second analysis for all 137 antiferromagnets in our tests, so it is as sure as the calculated order and structure."}, "notes": ["The remaining notes are on the crystal's structure and ground state.", "r²SCAN can give a metal moments that are too large, or that the real one lacks, and can choose the wrong order.", "r²SCAN puts the magnetic metals Cr, Fe and Co too low in energy beside many of their compounds, so this crystal's energy above the hull may be too high."], "caution": "The crystal's structure or ground state is in some doubt; see the notes after the results.", "values": {"is_altermagnet": false, "largest_spin_moment_within_a_sphere_μB": 1.51}, "structure": {"cell": {"a": 2.713, "c": 26.473}, "sites": [["Cr", "6c", 0, 0, 0.3796], ["Ru", "6c", 0, 0, 0.124], ["N", "3a", 0, 0, 0]], "relaxed_in": "r²SCAN", "starting_structure": "a calculated one, made by putting other elements into a structure from the Materials Project or the Crystallography Open Database and relaxing it with the learned potential PET-OMat"}, "ground_state": {"method": "r²SCAN", "program": "dft", "energy_above_hull_meV_per_atom": 170, "magnetic_order": "antiferromagnetic"}, "notes_on_the_results": {"notes": ["In the calculated order, spins are opposed in 2/3 of the Cr–Cr pairs at 2.71 Å and in 1/3 at 2.91 Å. The real crystal's pattern can be another.", "It isn't an altermagnet, since a translation takes one spin's atoms to the other's, which makes the two spins' bands the same at every k-point. None of the orders that were searched is one.", "The remaining notes are on the crystal's structure and ground state.", "In its magnetic order, a distortion strains the crystal by up to 0.2% and shifts atoms by up to 0.02 Å, which is averaged out in the structure that is given."]}}